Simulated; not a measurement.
{"formula": "RhSbSe", "space_group": "Pmn2_1", "property": "Bader charges", "method": {"name": "r²SCAN, with Bader's analysis of the density", "program": "our DFT code", "known_error": "In our tests on over 100 crystals, our DFT code's and VASP's mean charges of an element differed by 0.01 e in the median, and by about 0.3 e at most, in perchlorates, where our DFT code's match a calculation with all the electrons."}, "notes": ["A Bader charge is not an oxidation state: in a salt it's usually smaller, and in an alloy it also counts how the atoms share the space.", "Our own script averages the atoms' charges, and gives any maximum of the density on a bond between two like atoms of a non-metal or metalloid to those atoms.", "Electrons between the atoms, as in an electride, count as an atom's unless the density has a maximum there.", "The values leave out spin–orbit coupling."], "structure": {"cell": {"a": 3.895, "b": 5.142, "c": 6.226}, "sites": [["Rh", "2a", 0, 0.2431, 0], ["Sb", "2a", 0, 0.4635, 0.372], ["Se", "2a", 0, 0.0481, 0.6276]], "relaxed_in": "r²SCAN", "starting_structure": "a calculated one from the Alexandria database"}, "values": {"mean_charges_e": {"Rh": -0.19, "Sb": 0.65, "Se": -0.46}, "mean_basin_volumes_Å3": {"Rh": 17.8, "Sb": 21.9, "Se": 22.6}}, "ground_state": {"method": "r²SCAN", "program": "our DFT code", "energy_above_hull_meV_per_atom": 13, "magnetic_order": "none"}, "notes_on_the_results": {"notes": ["The remaining notes are on the crystal's structure and ground state.", "The crystal lies 13 meV per atom above another structure of this formula, one from the Materials Project in space group P2_13."]}, "run_times": {"this_property": ["Our DFT code, r²SCAN single point with Bader charges (6 atoms, 704 k-points): 48 s on 4 vCPUs (Intel Xeon)."]}}